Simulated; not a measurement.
{"formula": "BaSi(PO4)2", "space_group": "C2/m", "property": "Bader charges", "method": {"name": "r²SCAN, with Bader's analysis of the density", "program": "our DFT code", "known_error": "In our tests on over 100 crystals, our DFT code's and VASP's mean charges of an element differed by 0.01 e in the median, and by about 0.3 e at most, in perchlorates, where our DFT code's match a calculation with all the electrons."}, "notes": ["A Bader charge is not an oxidation state: in a salt it's usually smaller, and in an alloy it also counts how the atoms share the space.", "Our own script averages the atoms' charges, and gives any maximum of the density on a bond between two like atoms of a non-metal or metalloid to those atoms.", "The remaining notes are on the crystal's structure and ground state.", "The gap in r²SCAN is typically 20 to 30% too narrow, by our tests."], "structure": {"cell": {"a": 7.902, "b": 4.974, "c": 7.659, "beta": 94.73}, "sites": [["Ba", "2a", 0, 0, 0], ["Si", "2c", 0, 0, 0.5], ["P", "4i", 0.3658, 0, 0.6909], ["O", "4i", 0.2171, 0, 0.5524], ["O", "4i", 0.3203, 0, 0.8793], ["O", "8j", 0.0233, 0.2478, 0.3348]], "relaxed_in": "r²SCAN", "starting_structure": "a calculated one from the Open Quantum Materials Database"}, "values": {"mean_charges_e": {"Ba": 1.71, "Si": 3.39, "P": 3.91, "O": -1.61}, "mean_basin_volumes_Å3": {"Ba": 24.4, "Si": 2.4, "P": 2.7, "O": 14.5}}, "ground_state": {"method": "r²SCAN", "program": "our DFT code", "energy_above_hull_meV_per_atom": 0, "magnetic_order": "none"}, "run_times": {"this_property": ["Our DFT code, r²SCAN single point with Bader charges (12 atoms, 256 k-points): 12 s on 4 vCPUs (AMD EPYC)."]}}